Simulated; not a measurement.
{"formula": "IrP3", "space_group": "Im-3", "property": "band gap", "method": {"name": "HSE06, without phonons or spin–orbit coupling, but for the values that name the coupling", "program": "dft", "known_error": "In our tests on nine compounds of Pd, Pt or Ir without moments, none an oxide, fluoride or chloride, HSE06 missed the measured gap by 0.3 eV on average, either way."}, "notes": ["In our tests on eight semiconductors of Ru or Ir, HSE06's gaps were 0.3 eV wider than measured on average, and r²SCAN's were the nearer in six.", "HSE06's band edges were sought on its k-mesh, at points where the ground state's bands lie at or near their edges, and where its own levels pointed to a narrower gap. So a place that symmetry doesn't fix is usually taken from those bands, and is only rough.", "The change that spin–orbit coupling makes to the gap is from HSE06 made self-consistent with it.", "Coordinates of k are in the reciprocal axes of the conventional cell."], "structure": {"cell": {"a": 8.043}, "sites": [["Ir", "8c", 0.25, 0.25, 0.25], ["P", "24g", 0, 0.1393, 0.3542]], "relaxed_in": "r²SCAN", "starting_structure": "a calculated one from the Materials Project"}, "values": {"band_gap_eV": 0.72, "gap_type": "indirect", "valence_top_at": "Γ", "conduction_bottom_at": "near k = (0.28, 0, 0)", "least_direct_gap_eV": 1.08, "least_direct_gap_at": "near k = (0.06, 0, 0)", "band_gap_with_spin_orbit_eV": 0.79, "least_direct_gap_with_spin_orbit_eV": 1.14}, "ground_state": {"method": "r²SCAN", "program": "dft", "energy_above_hull_meV_per_atom": 0, "band_gap_eV": 0.31, "band_gap_with_spin_orbit_eV": 0.37, "magnetic_order": "none"}, "notes_on_the_results": {"notes": ["At their nearest, the two edges' k-points lie 0.22 Å⁻¹ apart."]}, "run_times": {"this_property": ["HSE06 single point with band energies, 2 runs (16 atoms, bands at 2 k-points): 16 s (3×3×3 k-mesh) and 24 s (4×4×4 k-mesh) on 16 vCPUs (AMD EPYC).", "HSE06+SOC single point with band energies (16 atoms, 3×3×3 k-mesh, bands at 2 k-points): 2.6 min on 16 vCPUs (AMD EPYC).", "Together these used 52 vCPU-minutes."]}}